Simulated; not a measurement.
{"material": "amorphous La₀.₆Ta₀.₄O₁.₁₆N₀.₅ on 4H-SiC", "family": "amorphous insulators on GaN and silicon carbide", "design": {"channel": "4H-SiC", "host": "La", "guest": "Ta", "share": 0.4, "nitrogen": 0.3}, "what": "one cell of amorphous La₀.₆Ta₀.₄O₁.₁₆N₀.₅", "formula": "La21Ta14N17O41", "method": "Quenched from the melt with the learned potential PET-MAD, which also gave the vibrations, and relaxed with its cell in r²SCAN (our DFT code). The gap with vibrations is from one snapshot, so its difference from the gap at rest is noisy. A gap is at Γ. It passes over one filled level for every 20 anions, and up to as many empty ones that are spread over fewer than ten atoms. The optical permittivity is from r²SCAN in VASP.", "check_against_measurements": {"summary": "Barriers for holes were compared with 18 photoemission values from three groups, mostly of simple oxides on GaN. A change of insulator within one group's values was 0.63 eV off, against 1.03 eV for predicting no change, but among the metal oxides alone it was hardly better than predicting no change. Barriers for electrons failed the same check (1.6 eV off, no better than no change), and oxynitrides, the interface's own dipole and the other properties are unchecked.", "properties": {"barrier for holes": {"bar": "missed, with an error in a change of 0.63 eV, where 0.5 was allowed and predicting no change gives 1.03", "least_change_taken_as_resolved": "0.65 eV"}}, "failed": {"barrier for electrons": "an error in a change of 1.63 eV, against a bar of 0.50 and 1.60 for predicting no change"}}, "known_limit": "Against 12 measured cases on GaN and SiC, ten of this method's conduction edges were within about 0.8 eV, as often high as low. MgO's was about 3 eV too low, and that of an oxide of Al and Ti 1.5 eV too high. So a change in the barrier for electrons between insulators was no better than predicting none.", "caveats": ["By our own rule, a cell is partly crystallised if its cations' strongest Bragg peak is over half a perfect crystal's. Glassy ones have 0.15 to 0.4 of it, and some lie between.", "The hybrid's gaps of these glasses can miss those of real films by about 2 eV either way. Silica's is 9.9 eV against a measured 8.9 (Afanas'ev and Stesmans, 2000), and MgO's barriers on GaN are 2.3 eV for holes and 0.1 for electrons, against a measured 1.2 and 2.8 (Supardan and colleagues, 2019)."], "quench_ps": 13.8, "partly_crystallised": false, "density_g_cm3": 7.343, "optical_permittivity_zz": 5.043, "gap_ev": {"r2scan": 3.144, "hse06": 3.942, "dielectric_dependent_pbe0": 4.29, "dielectric_dependent_pbe0_with_vibrations": 3.952}, "cations": {"La": {"anions_around": 7.048, "median_bond_angstrom": 2.522}, "Ta": {"anions_around": 5.429, "median_bond_angstrom": 1.992}}, "largest_force_left_ev_angstrom": 0.056, "structure_from_learned_potential": {"lattice_angstrom": [[11.334, 0.0, 0.0], [0.0, 11.334, 0.0], [0.0, 0.0, 11.334]], "sites_fractional": [["La", 0.679, 0.7551, 0.3243], ["O", 0.638, 0.1786, 0.5092], ["Ta", 0.6357, 0.6626, 0.5991], ["La", 0.0952, 0.9919, 0.0046], ["O", 0.1804, 0.7082, 0.4125], ["La", 0.9913, 0.6717, 0.528], ["Ta", 0.5972, 0.9189, 0.0774], ["Ta", 0.881, 0.0608, 0.2257], ["N", 0.5276, 0.0426, 0.7028], ["La", 0.7482, 0.6081, 0.0373], ["N", 0.1253, 0.3248, 0.5245], ["O", 0.0536, 0.8377, 0.8431], ["La", 0.8276, 0.2571, 0.4832], ["Ta", 0.1576, 0.8831, 0.7141], ["N", 0.6958, 0.9218, 0.9255], ["N", 0.9317, 0.141, 0.089], ["O", 0.9966, 0.5676, 0.3468], ["La", 0.5052, 0.8522, 0.8133], ["N", 0.9778, 0.0939, 0.4118], ["O", 0.3049, 0.8277, 0.7662], ["La", 0.1622, 0.9118, 0.361], ["N", 0.9653, 0.3298, 0.3173], ["La", 0.0047, 0.7258, 0.1816], ["O", 0.8253, 0.6465, 0.2245], ["O", 0.907, 0.6115, 0.7352], ["Ta", 0.2772, 0.3752, 0.6], ["Ta", 0.3368, 0.8072, 0.0799], ["O", 0.1794, 0.7871, 0.0313], ["La", 0.3208, 0.6858, 0.5762], ["Ta", 0.1032, 0.2365, 0.3829], ["O", 0.1741, 0.0371, 0.7802], ["La", 0.0887, 0.6281, 0.8862], ["O", 0.7735, 0.6758, 0.5015], ["La", 0.3662, 0.1621, 0.8836], ["O", 0.1004, 0.5402, 0.1114], ["O", 0.5462, 0.0138, 0.2173], ["Ta", 0.807, 0.4748, 0.7404], ["Ta", 0.6165, 0.1042, 0.3476], ["O", 0.2755, 0.9372, 0.1865], ["La", 0.63, 0.3025, 0.1069], ["N", 0.6588, 0.5007, 0.6591], ["O", 0.9239, 0.0475, 0.865], ["O", 0.2507, 0.2557, 0.7201], ["O", 0.1922, 0.3015, 0.2537], ["O", 0.7411, 0.4546, 0.8882], ["O", 0.3983, 0.6752, 0.9848], ["N", 0.8601, 0.3259, 0.6856], ["N", 0.6003, 0.5639, 0.2578], ["O", 0.3219, 0.4977, 0.4752], ["N", 0.6987, 0.1858, 0.9508], ["Ta", 0.8688, 0.4692, 0.2887], ["La", 0.2108, 0.531, 0.294], ["O", 0.231, 0.113, 0.3888], ["O", 0.4944, 0.6701, 0.7109], ["Ta", 0.4795, 0.5864, 0.1503], ["O", 0.3512, 0.6987, 0.214], ["N", 0.4352, 0.9342, 0.0024], ["O", 0.9266, 0.694, 0.9929], ["O", 0.3014, 0.4996, 0.7109], ["O", 0.5144, 0.2361, 0.3011], ["O", 0.4048, 0.2918, 0.539], ["N", 0.6641, 0.8276, 0.6581], ["La", 0.658, 0.2193, 0.7481], ["O", 0.5102, 0.9903, 0.4601], ["O", 0.049, 0.3821, 0.8827], ["O", 0.2375, 0.914, 0.5589], ["O", 0.2002, 0.1655, 0.0199], ["O", 0.5543, 0.4939, 0.0266], ["O", 0.9956, 0.8858, 0.6173], ["O", 0.1391, 0.6995, 0.672], ["O", 0.0199, 0.9432, 0.1983], ["O", 0.9528, 0.8316, 0.3975], ["La", 0.0406, 0.2308, 0.7584], ["La", 0.0485, 0.3339, 0.0801], ["O", 0.4902, 0.3054, 0.8057], ["O", 0.753, 0.4293, 0.3983], ["N", 0.5844, 0.7602, 0.1199], ["La", 0.4823, 0.5016, 0.8301], ["N", 0.7529, 0.175, 0.2818], ["La", 0.8525, 0.8636, 0.7779], ["La", 0.5201, 0.4311, 0.4009], ["Ta", 0.8004, 0.0616, 0.9817], ["La", 0.3641, 0.0861, 0.5686], ["N", 0.8036, 0.0362, 0.6311], ["O", 0.3925, 0.4611, 0.2238], ["N", 0.7701, 0.9691, 0.1396], ["N", 0.739, 0.9624, 0.4147], ["La", 0.3434, 0.1438, 0.1952], ["O", 0.5302, 0.6647, 0.4734], ["O", 0.8293, 0.4282, 0.1301], ["Ta", 0.6432, 0.982, 0.5833], ["Ta", 0.8937, 0.9669, 0.4915], ["O", 0.4504, 0.2272, 0.0507]]}, "structure_after_r2scan": {"lattice_angstrom": [[11.144, 0.036, -0.122], [0.036, 11.056, 0.159], [-0.122, 0.159, 11.649]], "sites_fractional": [["La", 0.6823, 0.7471, 0.3452], ["O", 0.6486, 0.184, 0.5051], ["Ta", 0.6494, 0.671, 0.6253], ["La", 0.0889, 0.9893, 0.0123], ["O", 0.1833, 0.692, 0.4034], ["La", 0.999, 0.6604, 0.5332], ["Ta", 0.584, 0.9059, 0.087], ["Ta", 0.8662, 0.0664, 0.2225], ["N", 0.5463, 0.063, 0.7037], ["La", 0.7421, 0.6238, 0.0328], ["N", 0.1481, 0.3257, 0.4922], ["O", 0.0857, 0.8665, 0.8346], ["La", 0.8433, 0.2533, 0.4954], ["Ta", 0.1623, 0.8996, 0.6892], ["N", 0.6859, 0.8826, 0.9455], ["N", 0.8999, 0.1474, 0.0816], ["O", 0.9823, 0.5694, 0.3478], ["La", 0.5019, 0.8735, 0.812], ["N", 0.9769, 0.09, 0.3968], ["O", 0.3053, 0.9688, 0.7572], ["La", 0.1626, 0.9043, 0.353], ["N", 0.9596, 0.3332, 0.3124], ["La", 0.0043, 0.7228, 0.1794], ["O", 0.8156, 0.6612, 0.2164], ["O", 0.9432, 0.6223, 0.7418], ["Ta", 0.2843, 0.3738, 0.5979], ["Ta", 0.3342, 0.7952, 0.0762], ["O", 0.1655, 0.7822, 0.0389], ["La", 0.3375, 0.6832, 0.5508], ["Ta", 0.1013, 0.226, 0.3669], ["O", 0.102, 0.0564, 0.6422], ["La", 0.1149, 0.6438, 0.8821], ["O", 0.7835, 0.6834, 0.5213], ["La", 0.3748, 0.1669, 0.8822], ["O", 0.0943, 0.5353, 0.1219], ["O", 0.5394, 0.0019, 0.2287], ["Ta", 0.8619, 0.4688, 0.7914], ["Ta", 0.6156, 0.0924, 0.3538], ["O", 0.2674, 0.9286, 0.1763], ["La", 0.6519, 0.2988, 0.0739], ["N", 0.6934, 0.5516, 0.7404], ["O", 0.9145, 0.0271, 0.8755], ["O", 0.2469, 0.2516, 0.7158], ["O", 0.1727, 0.2749, 0.2228], ["O", 0.7711, 0.4088, 0.9176], ["O", 0.3565, 0.6915, 0.9441], ["N", 0.8707, 0.3372, 0.6929], ["N", 0.6172, 0.5404, 0.2629], ["O", 0.3372, 0.4882, 0.4709], ["N", 0.6705, 0.1514, 0.9342], ["Ta", 0.8534, 0.4718, 0.2951], ["La", 0.2046, 0.5058, 0.3011], ["O", 0.234, 0.1028, 0.3802], ["O", 0.4845, 0.6934, 0.7037], ["Ta", 0.4862, 0.5652, 0.1672], ["O", 0.3378, 0.6707, 0.1992], ["N", 0.4291, 0.9373, 0.0067], ["O", 0.9219, 0.7093, 0.9779], ["O", 0.2935, 0.5046, 0.6995], ["O", 0.479, 0.2026, 0.3424], ["O", 0.4305, 0.296, 0.5732], ["N", 0.6739, 0.838, 0.674], ["La", 0.6568, 0.2487, 0.7472], ["O", 0.5194, 0.9775, 0.4785], ["O", 0.0173, 0.4325, 0.8783], ["O", 0.2582, 0.8932, 0.5415], ["O", 0.1633, 0.1702, 0.9466], ["O", 0.5493, 0.5025, 0.0284], ["O", 0.9869, 0.8544, 0.6159], ["O", 0.1775, 0.721, 0.6826], ["O", 0.0111, 0.9479, 0.195], ["O", 0.9617, 0.8264, 0.3988], ["La", 0.0457, 0.2042, 0.764], ["La", 0.0167, 0.3484, 0.0739], ["O", 0.4911, 0.3294, 0.8214], ["O", 0.7607, 0.4322, 0.4248], ["N", 0.5471, 0.7469, 0.1336], ["La", 0.4664, 0.5294, 0.8339], ["N", 0.7361, 0.1817, 0.2752], ["La", 0.8673, 0.836, 0.7874], ["La", 0.5301, 0.4029, 0.4106], ["Ta", 0.7851, 0.0384, 0.9814], ["La", 0.3634, 0.0839, 0.5628], ["N", 0.825, 0.0498, 0.6226], ["O", 0.3977, 0.4371, 0.2399], ["N", 0.7563, 0.9627, 0.146], ["N", 0.7438, 0.9594, 0.4187], ["La", 0.3514, 0.1372, 0.1973], ["O", 0.55, 0.6403, 0.489], ["O", 0.8225, 0.4385, 0.1346], ["Ta", 0.6562, 0.9964, 0.5945], ["Ta", 0.903, 0.9626, 0.4925], ["O", 0.4475, 0.2312, 0.0549]]}, "run_times": ["r²SCAN and HSE06 on the channel's crystal in our DFT code (8 atoms): 8 s on 16 vCPUs (Intel Xeon).", "melt, quench and vibrations of the glass with PET-MAD, 6 runs (93 atoms): 673 to 1,514 s each on 4 vCPUs (AMD EPYC, Intel Xeon).", "r²SCAN relaxation of the glass in our DFT code, 6 runs (93 atoms): 233 to 948 s each on 16 vCPUs (Intel Xeon).", "levels of the glass in our DFT code, once with HSE06 and twice with dielectric-dependent PBE0, 6 runs (93 atoms): 423 to 927 s each on 16 vCPUs (Intel Xeon).", "melt and quench of the insulator on the channel with PET-MAD, 10 runs (271 atoms): 993 to 2,870 s each on 16 vCPUs (AMD EPYC).", "r²SCAN relaxation of the stack in our DFT code, 10 runs (367 atoms): 257 to 875 s each on 16 vCPUs (Intel Xeon)."]}